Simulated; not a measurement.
{"formula": "Ag2Pd3Se6", "space_group": "C2/m", "property": "plasma frequency and Fermi velocity", "method": {"name": "r²SCAN", "program": "The DFT code and BoltzTraP2 26.3.1", "known_error": "In our tests on 28 metals, its plasma frequencies missed the measured ones by 13% in the median and were mostly too high, most of all in the magnets Fe and FeSn, at 1.7 and 2.6 times the measured."}, "notes": ["BoltzTraP2 interpolated the bands from 14414 irreducible k-points. The sums over the Fermi surface are at 300 K, without spin–orbit coupling. The plasma frequency is Drude's, unscreened. All electrons are taken to have one mean free path λ, which isn't calculated. Correlations that make electrons heavier are left out."], "values": {"plasma_frequency_eV": 3.25, "rms_fermi_velocity_1e5_m_per_s": 4.23, "resistivity_times_mean_free_path_1e-16_ohm_m2": 21.8, "lowest_plasma_frequency_eV": 2.91, "highest_plasma_frequency_eV": 3.8, "resistivity_times_mean_free_path_along_best_axis_1e-16_ohm_m2": 16.8, "resistivity_times_mean_free_path_along_worst_axis_1e-16_ohm_m2": 26.6}, "structure": {"cell": {"a": 6.468, "b": 11.17, "c": 6.772, "beta": 107.85}, "sites": [["Ag", "4g", 0, 0.1681, 0], ["Pd", "2c", 0, 0, 0.5], ["Pd", "4h", 0, 0.3356, 0.5], ["Se", "4i", 0.2601, 0, 0.2919], ["Se", "8j", 0.2257, 0.1721, 0.7171]], "relaxed_in": "r²SCAN", "starting_structure": "a calculated one from the Alexandria database"}, "ground_state": {"method": "r²SCAN", "program": "dft", "energy_above_hull_meV_per_atom": 49, "magnetic_order": "none"}, "notes_on_the_results": {"notes": ["The plasma frequency is 3.80 eV at 12° from a, 2.96 at 12° from the normal to the ab plane and 2.91 along b, with a root mean square of 3.25. On their own k-mesh, these sums have 0.48 states per eV and atom at the Fermi level.", "The resistivity times λ is 16.8 × 10⁻¹⁶ Ω m² at 11° from a, 24.8 along b and 26.6 at 11° from the normal to the ab plane, with a harmonic mean of 21.8."]}, "run_times": {"this_property": ["r²SCAN single point with band energies, 28 runs (11 atoms, 192 k-points): from 10 s (bands at 100 k-points) to 1.8 min (bands at 1,109 k-points) on 16 vCPUs, summing to 17 min.", "BoltzTraP2, band interpolation and Boltzmann transport, 4 runs (11 atoms, 5 bands): from 4 s (100 irreducible k-points) to 20 s (1,828 irreducible k-points) on 4 vCPUs (AMD EPYC), summing to 35 s.", "BoltzTraP2, band interpolation and Boltzmann transport, 2 runs (11 atoms, 5 bands): 72 s (5,414 irreducible k-points) and 11 min (14,414 irreducible k-points) on 32 vCPUs.", "Together these used 11 vCPU-hours."]}}